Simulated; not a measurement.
{"material": "A free film of polar orthorhombic (Pca2₁) ZrO2 with (001) faces, 6 layers of cations thick, at -3% biaxial strain, with 1 × (OH⁻ added on the polarisation's positive face and H⁺ added on its negative one) in the cell", "series": ["A free film of polar orthorhombic (Pca2₁) ZrO2 with (001) faces, 6 layers of cations thick, with 1 × (OH⁻ added on the polarisation's positive face and H⁺ added on its negative one) in the cell. What changes is the strain.", "A free film of polar orthorhombic (Pca2₁) ZrO2 with (001) faces, 6 layers of cations thick, at -3% biaxial strain. What changes is what cancels the polarisation's bound charge.", "A free film of a compound in the phase polar orthorhombic (Pca2₁) with (001) faces, 6 layers of cations thick, at -3% biaxial strain, with 1 × (OH⁻ added on the polarisation's positive face and H⁺ added on its negative one) in the cell. What changes is the compound."], "method": "Plane-wave PAW DFT in VASP 6.6.1, with static nuclei and a 600 eV cutoff, on a neutral periodic film of Zr12O25H2 with 14 Å of vacuum and a dipole correction. It was cut from the crystal's r²SCAN+rVV10 structure (indexed on a cell of 5.273, 5.062 and 5.085 Å at 90.0°, 90.0° and 90.0°), with a face of 4.910 × 5.115 Å at 90.0°. Energies are on a 2×2 k-mesh that is shifted off Γ. Levels are on a 2×2 one with Γ, which can miss a band's edge, and so are HSE06's energies, as differences from r²SCAN+rVV10's. One-shot HSE06 is HSE06's energy and levels on r²SCAN+rVV10's orbitals, without self-consistency. There is no vibrational energy, substrate or electrode. The learned potential PET-MAD, with an electrostatic term of ours, relaxed 792 arrangements of a face on 1 cut of the crystal, with the inside held, and then 42 whole films. It also relaxed 2 starts made from the forms that like films take at another thickness or strain, in a smaller cell or in a like compound. With steps from PET-MAD, r²SCAN+rVV10 relaxed 3 structures, and this is the lowest that keeps the phase. The others ended +0.02 and +0.15 eV from it. No larger cell was searched, and no other phase unless this film or a like one fell into it. Every atom was free, with no symmetry. The other functionals' values are single points on that structure and on its crystal's. By our own marks, a film keeps its phase if at most a twentieth of its middle layers' bonds break, as few are new, and as vectors they lie within 0.35 Å of the crystal's on average. A bond that moves by over 1.2 Å counts as broken.", "known_errors": ["We have no measured energy for this sort of ending.", "The crystals' ionisation energies in HSE06, one-shot or self-consistent, against 9 from photoemission on oxides and GaN: 7% off on average (our mark is 10%), and 3 are too large in size; the changes between them are 71% off (mark 50%), and 24 of 27 go the right way. This missed our marks.", "A search with twice the effort, from another seed, found a lower form, by over 0.02 J/m², in 3 of 34 films with an ending or moved ions that keep their phase. The largest gain was 0.09 J/m², or 8% of their mean surface energy.", "The records give the forms so found, but a film with no such start may have missed as much.", "With hydrogen on the faces, the levels depend on which of several nearly tied arrangements is lowest. In 33 of our first 94 watered films with several forms, those within 0.1 eV of each other differed by over 0.5 eV in the vacuum's step, and by up to 1.9 eV, or 30% of an ionisation energy.", "In PBEsol, Quantum ESPRESSO's energies for each area differ from VASP's by 1.1% on average, in 82 of our bare films.", "On average over the 319 of our bare ZrO2 films that had both, one-shot HSE06 differs from self-consistent HSE06 by 0.2% in the energy for each area, +0.05 eV (+0.6%) in the ionisation energy and +0.12 eV (+2.4%) in the gap."], "doubts": ["Some of these results are doubtful; see the notes after them."], "thickness_at_the_crystal's_density_nm": 1.56, "r²SCAN+rVV10_phase": "Of the 42 bonds that its middle has as cut, it has broken 0, and it has made 0 new. As vectors they lie 0.03 Å from the crystal's. The coordination there is 6.8. So it keeps its phase.", "energies": {"about": "The film's energy over that of its crystal under the same strain and the gases, for the area of its two faces, so it's their mean. The cell takes up 1 H2O, as free molecules at 0 K.", "surface_energy_J_per_m2": {"r²SCAN+rVV10": 1.419, "r²SCAN": 1.223, "PBEsol": 1.147, "LDA": 1.263, "one-shot HSE06": 1.174, "HSE06": 1.171, "spread_as_percent_of_the_main_value": 19}, "the_compound's_usual_phase": "monoclinic (P2₁/c)", "the_film's_energy_over_that_phase's_crystal_and_the_gases_meV_per_cation": {"r²SCAN+rVV10": 499.1, "r²SCAN": 475.5, "PBEsol": 426.2, "LDA": 404.5, "one-shot HSE06": 453.9, "HSE06": 453.8}, "its_own_crystal's_part_of_that_meV_per_cation": {"r²SCAN+rVV10": 128.3, "r²SCAN": 156.0, "PBEsol": 126.6, "LDA": 74.6, "one-shot HSE06": 147.2, "HSE06": 147.8}, "energy_of_the_change_from_the_bare_film_eV": {"for": "each pair of charges", "r²SCAN+rVV10": -0.421, "r²SCAN": -0.149, "PBEsol": -0.445, "LDA": -1.18, "one-shot HSE06": -0.088, "HSE06": -0.089, "methods_agree_on_the_sign": "yes"}}, "r²SCAN+rVV10_stress": {"about": "The film's stress beyond its crystal's, as the mean of its two faces. It's positive where a face would shrink, and x is along the cell's first axis.", "surface_stress_N_per_m": {"xx": 3.32, "yy": 0.55, "xy": 2.47}, "the_crystal's_own_GPa": {"xx": -14.49, "yy": -15.93, "xy": -0.03}}, "r²SCAN+rVV10_polarisation": {"the_crystal's_bound_charge_by_formal_charges": "0.97 e on each face of the cell (62 μC/cm²), positive on the bottom", "opposite_charge_of_the_moved_ions_e": 1, "cations'_mean_shift_against_the_anions_along_x_y_and_the_normal_A": {"in_the_crystal": [0.0, 0.0, -0.315], "in_the_film's_middle": [-0.003, 0.0, -0.319]}, "about_that_shift": "The film's is the crystal's, plus the mean change in each middle cation's offset from the centre of the 8 anions that are its nearest in the unstrained crystal.", "that_shift_in_the_middle_along_the_crystal's_as_percent_of_it": 101}, "levels_eV": {"the_top's_vacuum_over_the_bottom's": {"r²SCAN+rVV10": 0.76, "r²SCAN": 0.77, "PBEsol": 0.72, "LDA": 0.71, "HSE06": 0.7}, "about_the_edges": "Against the vacuum beside each face. The film's own edges are its last filled and first empty levels, wherever in the film they lie. The crystal's edges are those of the bulk, placed by the mean potential at the middle layers' cations, so they leave out surface states and confinement.", "the_film's_own_edges": {"r²SCAN+rVV10": {"top": {"ionisation_energy": 6.7, "electron_affinity": 3.65}, "bottom": {"ionisation_energy": 5.96, "electron_affinity": 2.91}, "gap": 3.04}, "one-shot HSE06": {"top": {"ionisation_energy": 7.48, "electron_affinity": 3.19}, "bottom": {"ionisation_energy": 6.74, "electron_affinity": 2.45}, "gap": 4.3}, "HSE06": {"top": {"ionisation_energy": 7.45, "electron_affinity": 3.19}, "bottom": {"ionisation_energy": 6.75, "electron_affinity": 2.49}, "gap": 4.26}}, "the_crystal's_edges": {"r²SCAN+rVV10": {"top": {"ionisation_energy": 7.32, "electron_affinity": 3.04}, "bottom": {"ionisation_energy": 6.58, "electron_affinity": 2.3}, "gap": 4.27}, "one-shot HSE06": {"top": {"ionisation_energy": 8.09, "electron_affinity": 2.59}, "bottom": {"ionisation_energy": 7.35, "electron_affinity": 1.85}, "gap": 5.5}, "HSE06": {"top": {"ionisation_energy": 8.05, "electron_affinity": 2.64}, "bottom": {"ionisation_energy": 7.35, "electron_affinity": 1.94}, "gap": 5.41}}}, "r²SCAN+rVV10_structure": {"about": "Coordinations are Hoppe's effective ones, with their weighted bond lengths. An anion's charge is Bader's, with its hydrogens'. A face's anions are those down to 1.2 Å under its outer layer of cations.", "space_group_within_0.05_A": "P1", "its_cut_leaves_two_like_faces": false, "the_crystal": {"coordination": 6.8, "bond_A": 2.123, "bader_charge_e": 2.67, "anions": ["4 O on 3 cations at 2.10 Å, -1.33 e", "4 O on 4 cations at 2.16 Å, -1.34 e"]}, "layers_of_cations_from_the_top": {"coordination": [5.8, 6.6, 6.8, 6.7, 6.7, 5.6], "bond_A": [2.091, 2.123, 2.124, 2.124, 2.126, 2.082], "bader_charge_e": [2.63, 2.67, 2.67, 2.68, 2.67, 2.63]}, "spacings_between_them_A": [2.58, 2.604, 2.591, 2.592, 2.52], "their_changes_from_the_crystal's_percent": [-0.6, 0.3, -0.2, -0.1, -2.9], "each_face's_anions_and_any_foreign_ones_inside": {"top": ["1 O on 2 cations at 2.00 Å, -1.24 e", "2 O on 3 cations at 2.15 Å, -1.35 e", "1 OH on 2 cations at 2.18 Å, -0.69 e"], "bottom": ["2 O on 2 cations at 1.99 Å, -1.29 e", "1 O on 4 cations at 2.19 Å, -1.36 e", "1 OH on 2 cations at 2.22 Å, -0.70 e"]}, "cell_A": [[4.91, 0.0, 0.0], [0.0, 5.115, 0.0], [0.0, 0.0, 30.2]], "fractional_positions": {"H": "0.3777 0.1177 0.7677; 0.2851 0.3965 0.2323", "O": "0.4471 0.2681 0.7521; 0.5170 0.7814 0.7462; 0.9185 0.3786 0.6902; 0.0680 0.8715 0.6852; 0.4503 0.2451 0.6633; 0.5427 0.7454 0.6616; 0.9176 0.1256 0.5994; 0.0793 0.6249 0.5985; 0.4535 0.2597 0.5780; 0.5475 0.7578 0.5776; 0.0813 0.8763 0.5136; 0.9209 0.3744 0.5131; 0.4540 0.2400 0.4919; 0.5483 0.7409 0.4914; 0.0864 0.6190 0.4292; 0.9172 0.1205 0.4273; 0.4526 0.2565 0.4064; 0.5493 0.7571 0.4046; 0.0877 0.8847 0.3461; 0.8992 0.3947 0.3454; 0.4340 0.2462 0.3219; 0.5341 0.7419 0.3153; 0.8684 0.0923 0.2732; 0.0811 0.6250 0.2574; 0.4306 0.2652 0.2358", "Zr": "0.2929 0.5428 0.7073; 0.7071 0.0258 0.7058; 0.7352 0.4677 0.6216; 0.2659 0.9682 0.6207; 0.7290 0.0317 0.5350; 0.2721 0.5321 0.5348; 0.7311 0.4647 0.4491; 0.2686 0.9675 0.4491; 0.2674 0.5323 0.3645; 0.7221 0.0335 0.3621; 0.2407 0.9746 0.2801; 0.7391 0.4521 0.2796"}}, "notes_on_the_results": {"doubts": ["The bare film leaves this phase, so the energy of the change from it includes that, and is only rough. "]}, "run_times": ["a crystal's r²SCAN+rVV10 relaxation in VASP, with steps from PET-MAD, 2 runs (12 atoms): 274 to 1,361 s each on 16 vCPUs (AMD EPYC).", "a crystal's r²SCAN+rVV10 relaxation in VASP, with steps from PET-MAD (12 atoms): 488 s on 8 vCPUs (AMD EPYC).", "a search of the faces with the learned potential PET-MAD, 5 runs (36 to 39 atoms): 138 to 258 s each on 16 vCPUs (AMD EPYC, Intel Xeon).", "a film's r²SCAN+rVV10 relaxation in VASP, with steps from PET-MAD, 13 runs (36 to 39 atoms): 478 to 2,233 s each on 16 vCPUs (AMD EPYC, Intel Xeon).", "relaxations with the learned potential PET-MAD, 4 runs (36 to 39 atoms): 24 to 117 s each on 8 vCPUs (AMD EPYC, Intel Xeon).", "a film's single points in VASP, in r²SCAN+rVV10, r²SCAN, PBEsol and the LDA, with Bader's charges by critic2, 2 runs (36 to 39 atoms): 496 to 657 s each on 16 vCPUs (AMD EPYC, Intel Xeon).", "a film's one-shot HSE06 single point in VASP, after one in r²SCAN+rVV10, 2 runs (36 to 39 atoms): 321 to 457 s each on 16 vCPUs (AMD EPYC).", "a film's HSE06 single point in VASP, after one in r²SCAN+rVV10, 2 runs (36 to 39 atoms): 2,471 to 3,034 s each on 32 vCPUs (AMD EPYC).", "a crystal's single points in VASP, in r²SCAN+rVV10, r²SCAN, PBEsol and the LDA, with Bader's charges by critic2, 2 runs (12 atoms): 194 to 222 s each on 8 vCPUs (AMD EPYC, Intel Xeon).", "a crystal's one-shot HSE06 single point in VASP, after one in r²SCAN+rVV10, 4 runs (12 atoms): 120 to 197 s each on 8 vCPUs (AMD EPYC, Intel Xeon).", "a crystal's HSE06 single point in VASP, after one in r²SCAN+rVV10, 2 runs (12 atoms): 718 to 755 s each on 16 vCPUs (AMD EPYC).", "a crystal's single points in VASP, in r²SCAN+rVV10, r²SCAN, PBEsol and the LDA, with Bader's charges by critic2, 2 runs (12 atoms): 179 to 240 s each on 16 vCPUs (AMD EPYC).", "a crystal's HSE06 single point in VASP, after one in r²SCAN+rVV10, 2 runs (12 atoms): 1,148 to 1,197 s each on 32 vCPUs (AMD EPYC).", "a molecule's r²SCAN+rVV10 relaxation in VASP, and its single points in the other functionals (3 atoms): 457 s on 16 vCPUs (AMD EPYC)."]}